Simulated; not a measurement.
{"formula": "K2LiGaSb2", "space_group": "Ibam", "property": "spin–orbit splittings at the band edges", "method": {"name": "r²SCAN with spin–orbit coupling", "program": "dft", "known_error": "In our tests on 11 semiconductors with no atom heavier than tellurium, r²SCAN's split-off energies were typically 5% under the measured ones (in Carrier and Wei, arXiv:cond-mat/0403409), while its gaps are usually too narrow, and its spin splittings have had only one test against measurement (Sakano et al., arXiv:1205.3005)."}, "notes": ["The bands, and so the gap, were made self-consistent with spin–orbit coupling, with no atom moved.", "The crystal has an inversion, which with time reversal keeps every level twofold, so no band's spins are split.", "Coordinates of k are in the reciprocal axes of the conventional cell.", "The remaining notes are on the crystal's structure and ground state.", "Without spin–orbit coupling, a narrow gap in r²SCAN+rVV10 of a compound of Sb, Te, Hg or Tl can be too wide as well as too narrow.", "With spin–orbit coupling a gap in r²SCAN+rVV10 is usually too narrow, so it needn't be nearer the real one than the gap without."], "caution": "Some of these results are doubtful; see the notes after them.", "structure": {"cell": {"a": 6.67, "b": 15.668, "c": 6.783}, "sites": [["K", "8j", 0.2369, 0.1688, 0], ["Li", "4a", 0, 0, 0.25], ["Ga", "4b", 0.5, 0, 0.25], ["Sb", "8j", 0.2277, 0.4031, 0]], "relaxed_in": "r²SCAN+rVV10", "starting_structure": "a calculated one from the Open Quantum Materials Database"}, "values": {"r²SCAN_gap_without_the_coupling_eV": 0.65, "r²SCAN_gap_with_the_coupling_eV": 0.51, "valence_top_at": "Γ", "conduction_bottom_at": "zone-boundary point k = (0, 1, 0)", "valence_spin_splitting_meV": 0, "valence_spin_splitting_coefficient_α_eV_Å": 0, "conduction_spin_splitting_meV": 0, "conduction_spin_splitting_coefficient_α_eV_Å": 0}, "ground_state": {"method": "r²SCAN+rVV10", "program": "dft", "energy_above_hull_meV_per_atom": 0, "magnetic_order": "none"}, "notes_on_the_results": {"notes": ["Without the coupling, the valence edge at Γ has three levels within 376 meV. With it, the second pair of levels there lies 222 meV lower than the first, and the third 767 meV lower. The closest fit to one threefold level has a split-off energy of 596 meV. That doesn't count as a value, since levels so far apart may be unrelated, and fit by chance.", "Without the coupling, the conduction edge isn't a threefold level that lies clear of the other bands, so it gets no split-off energy."]}, "run_times": {"this_property": ["r²SCAN single point, 2 runs (12 atoms): 7 s (32 k-points) and 20 s (120 k-points) on 4 vCPUs (Intel Xeon).", "r²SCAN single point with band energies (12 atoms, 64 k-points, bands at 80 k-points): 9 s on 16 vCPUs (Intel Xeon).", "r²SCAN single point with band energies, 3 runs (12 atoms, 64 k-points): from 7 s to 14 s (both of those: bands at 7 k-points) on 4 vCPUs, summing to 35 s.", "r²SCAN+SOC single point with band energies (12 atoms, 48 k-points, with a search for the band edges over many further k-points): 25 s on 16 vCPUs (Intel Xeon).", "Together these used 13 vCPU-minutes."]}}